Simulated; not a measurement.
{"property": "XPS core-level shifts at a defect", "host": "rutile GeO₂", "formula": "GeO2", "space_group": "P4_2/mnm", "defect": "Sb on a site of Ge next to a vacancy of O", "symbol": "Sb_Ge–v_O(+1)", "charge": 1, "series": ["Core-level shifts of Sb in rutile GeO₂", "Core-level shifts of the host's atoms around a guest on a site of Ge next to a vacancy of O in rutile GeO₂"], "method": "Every value is calculated by DFT, and not measured, in the plane-wave PAW program VASP 6.6.1. The cell has 144 sites, on a lattice from r²SCAN in our DFT code, with one mean-value k-point, a cutoff of 410 eV, a finer grid for the density than usual and the PAW files Ge_d_GW, O and Sb_d_GW. The start is the lowest state of this charge in an earlier search of many sites, shapes and spins, in r²SCAN and HSE06. Its relaxation is in the meta-GGA r²SCAN, as a closed shell. That state's bonds, charges and core levels are used to choose at most three atoms, within 5.5 Å of the defect. On that structure, r²SCAN, the screened hybrid HSE06 and the GGA PBEsol give each one's binding energy as the difference of two total energies (ΔSCF), without and with a whole core hole. Its electron leaves the cell, the valence electrons relax, and the atoms and the other core electrons are held. The hole has no spin, and there is no spin–orbit coupling. Such an energy holds a constant of the PAW file, so only its shift is given, from a reference in the same supercell. Our own code aligns each cell with the perfect one by its far atoms' core levels, and takes out the potential of a charged defect's images, as Kumagai and Oba's point charges (Phys. Rev. B 89, 195205) in the crystal's calculated static permittivity. Bader charges are from critic2, with the smooth valence density summed in the whole density's basins, so they can differ from all-electron ones. The warm-ups start from neutral atoms' density, which in a charged cell draws a harmless warning from VASP's mixer (BRMIX).", "definitions": "A positive shift is to a higher binding energy. It's that between two peaks of one sample, with one Fermi level, in the limit of few defects. A defect that moves the Fermi level also moves all the peaks together, which isn't counted. A charged defect's own potential is counted, with no screening by free carriers or by a nearby defect of the other sign. The initial-state part is from the Kohn–Sham core level in the ground state, and the screening part is the rest, which is negative where the electrons screen the hole better than at the reference. The final state is the one that an SCF with a closed shell reached, and there are no satellites, widths or intensities. Few atoms lie beside a dilute defect, so a shift doesn't show that its peak could be seen. A small v is a vacancy.", "lab_check": "This method missed its lab check, whose mark was a mean miss of 25%. On 36 shifts of a host's atom with one or two known bonds changed, r²SCAN's mean miss was 0.63 eV, or 56% of the measured shifts' mean size (59% in HSE06 and 52% in PBEsol). Of the 34 that were measured at 0.3 eV or more, it gave 33 the right sign and 1 almost no shift, but it gave the smaller shift of Si–H in silicon the wrong sign. All are lines of O, C, Si, Ge or As, so no metal's line was checked, and none was measured at a lone defect in a bulk crystal. They are of the same bond at a surface, at an interface or in a film, where its strain, screening and charge differ. Our shift was too large in 13 of the 14 where our defect was charged (mostly O–H), and too small in 15 of the 22 where it was neutral. On 6 shifts between two forms of a guest, mostly in heavily doped or implanted samples, r²SCAN's mean miss was 2.55 eV (89%), with every sign right. Most of that miss is from two shifts in SiO₂ between forms of opposite charge, which it made about 2.5 times too large.", "known_error": "In our tests in r²SCAN, a cell about twice as large moved 35 shifts at 16 charged defects by a mean 0.02 eV (1.5% of their mean size) and at most 0.08, and 12 shifts at 6 neutral ones by a mean 0.04 eV (6%) and at most 0.15, at a deep defect in silicon. A cutoff of 600 eV with harder PAW files for the light elements moved 20 shifts by a mean 0.01 eV (0.7%). Like atoms' core levels in the perfect cells differ by up to 0.04 eV, and mostly by under 0.01, so a shift of under 0.1 eV means little. Searching 61 defects again, with three times the random moves, found a lower state at 7 of their 183 stable charges (4%).", "notes": ["Any electrons in the empty site are counted in its neighbours' Bader charges, and can be shared out unevenly among like atoms, so only their sum is reliable."], "lines": [{"line": "Sb 3d", "atom": "Sb1", "which": "the defect's own Sb", "neighbours_in_r²SCAN": "5 O at 2.00 to 2.11 Å", "Bader_charge_in_r²SCAN_e": 2.16, "against": "the line of Sb_Ge(+1) in the same crystal", "shift_eV": {"r²SCAN": -1.15, "HSE06": -1.15, "PBEsol": -1.03}, "agreement_between_methods": "The three methods agree on the sign. They span 0.12 eV, or 11% of their mean size.", "parts_in_r²SCAN_eV": {"initial_state": -0.9, "screening": -0.25}, "alignment_and_images_included_in_r²SCAN_eV": -0.05, "reference_sites_in_r²SCAN": [{"neighbours": "6 O at 1.95 to 1.96 Å", "Bader_charge_e": 3.13}]}, {"line": "O 1s", "atom": "O3", "which": "the O whose bonds the defect changes most, or one of several such, which is on or near a site of its own, 2.0 Å from the nearest part of the defect", "neighbours_in_r²SCAN": "2 Ge at 1.86 Å and 1 Sb at 2.03 Å", "Bader_charge_in_r²SCAN_e": -1.29, "against": "the line of O in the perfect crystal", "shift_eV": {"r²SCAN": 0.23, "HSE06": 0.21, "PBEsol": 0.23}, "agreement_between_methods": "The three methods agree on the sign. They span 0.02 eV, or 9% of their mean size.", "parts_in_r²SCAN_eV": {"initial_state": 0.36, "screening": -0.13}, "alignment_and_images_included_in_r²SCAN_eV": 0.32, "reference_sites_in_r²SCAN": [{"neighbours": "3 Ge at 1.88 to 1.91 Å", "Bader_charge_e": -1.29}]}, {"line": "Ge 2p", "atom": "Ge5", "which": "the Ge whose bonds the defect changes most, or one of several such, which is on or near a site of its own, 2.1 Å from the nearest part of the defect", "neighbours_in_r²SCAN": "5 O at 1.80 to 1.90 Å", "Bader_charge_in_r²SCAN_e": 2.4, "against": "the line of Ge in the perfect crystal", "shift_eV": {"r²SCAN": 0.3, "HSE06": 0.38, "PBEsol": 0.32}, "agreement_between_methods": "The three methods agree on the sign. They span 0.08 eV, or 24% of their mean size.", "parts_in_r²SCAN_eV": {"initial_state": 0.64, "screening": -0.34}, "alignment_and_images_included_in_r²SCAN_eV": 0.32, "reference_sites_in_r²SCAN": [{"neighbours": "6 O at 1.88 to 1.91 Å", "Bader_charge_e": 2.58}]}], "structure_in_r²SCAN": {"shape": "One Sb lies 0.34 Å from a 6-fold site of Ge, with 5 O at 2.00 to 2.11 Å. A 3-fold site of O is empty, 1.56 Å from the Sb.", "largest_force_eV_per_Å": 0.03, "triplet_above_the_closed_shell_at_this_structure_and_k_point_eV": 2.95, "nearest_and_most_shifted_atoms": {"columns": "atom, x, y and z (Å from the defect's middle), Bader charge (e), and initial-state shift (eV; Ge 2p, O 1s and Sb 3d) from its own site in the perfect crystal, or for one of the defect's own atoms from its reference", "rows": ["Sb1 -0.326 0.326 -0.626 +2.16 -0.90", "O2 0.392 -0.391 -2.354 -1.28 +0.35", "O3 -1.951 -0.871 -0.810 -1.29 +0.36", "O4 0.871 1.951 -0.810 -1.29 +0.36", "Ge5 -0.634 0.634 2.166 +2.40 +0.64", "O6 -1.436 1.437 0.711 -1.28 +0.33", "Ge7 1.811 -1.811 0.614 +2.47 +0.67", "O8 -1.329 1.329 -2.191 -1.29 +0.17", "O9 0.780 -2.468 2.012 -1.27 +0.62", "O10 2.468 -0.780 2.012 -1.28 +0.62", "O11 0.803 -2.495 -0.796 -1.28 +0.64", "O12 2.496 -0.802 -0.796 -1.28 +0.64", "O13 0.819 1.847 2.040 -1.28 +0.48", "O14 -1.847 -0.818 2.041 -1.28 +0.49", "O15 0.297 -0.297 3.496 -1.27 +0.44", "Ge16 -0.532 0.532 -3.686 +2.59 +0.18", "O17 -1.424 1.425 3.571 -1.30 +0.49", "O18 3.074 -3.074 0.614 -1.31 +0.67"]}, "references": {"Sb_Ge(+1)": "One Sb lies on a 6-fold site of Ge, with 6 O at 1.95 to 1.96 Å."}, "primitive_cell_Å": ["0.0000 0.0000 2.8701", "4.4116 0.0000 0.0000", "0.0000 4.4116 0.0000"], "supercell_matrix": [[3, 0, 2], [-3, 2, 0], [-3, 0, 2]], "nearest_image_Å": 12.3}, "run_times": ["r²SCAN relaxation in VASP, with core levels and a triplet's single point, 2 runs (143 to 144 atoms): 989 to 1,866 s each on 16 vCPUs (AMD EPYC, Intel Xeon).", "r²SCAN relaxation of the perfect cell in VASP, with core levels (144 atoms): 446 s on 16 vCPUs (AMD EPYC).", "r²SCAN single point in VASP, and its Bader charges in critic2, 3 runs (143 to 144 atoms): 435 to 545 s each on 16 vCPUs (AMD EPYC).", "r²SCAN single points without a core hole and with each, in VASP, from a semilocal warm-up, 4 runs (143 to 144 atoms): 334 to 1,149 s each on 16 vCPUs (AMD EPYC, Intel Xeon).", "HSE06 single point without a core hole, in VASP, from a semilocal warm-up, 3 runs (143 to 144 atoms): 1,291 to 2,302 s each on 16 vCPUs (AMD EPYC, Intel Xeon).", "HSE06 single point with a core hole, in VASP, from a semilocal warm-up, 6 runs (143 to 144 atoms): 765 to 1,774 s each on 16 vCPUs (AMD EPYC, Intel Xeon).", "PBEsol single points without a core hole and with each, in VASP, from a semilocal warm-up, 4 runs (143 to 144 atoms): 226 to 477 s each on 16 vCPUs (AMD EPYC, Intel Xeon).", "PBEsol single point without a core hole, in VASP, from a semilocal warm-up (144 atoms): 263 s on 16 vCPUs (AMD EPYC)."]}